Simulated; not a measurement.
{"formula": "CsMn(SCN)3", "space_group": "P2_1/c", "property": "vacancy", "of": {"defect": "S vacancy", "site": ["S", "4e", 0.4797, 0.6157, 0.8383], "charge": 0}, "method": {"name": "r²SCAN supercell, relaxed in a fixed cell", "program": "dft", "known_error": "In 25 pure metals the vacancy's energy was 0.3 eV from the measured one on average and up to 1.1 eV off, and five vacancies other than O's in compounds with a gap were 0.2 to 1.1 eV too low; no alloy or metallic compound was checked, and of magnetic compounds only two oxides, whose O vacancies were 0.3 and 0.9 eV too high."}, "notes": ["It is in an antiferromagnetic supercell of 88 atoms that repeats every 11.4 Å.", "In the compound the chemical potential of S is at most its element's, and wherever it is lower, the vacancy costs less by as much.", "Only the neutral defect was calculated, though in a crystal with a gap a charged one may cost less.", "An element's sites are numbered in the order in which the structure lists them.", "The remaining notes are on the crystal's structure and ground state.", "r²SCAN can choose the wrong magnetic order, or give one to a crystal that really has none."], "caution": "The crystal's structure or ground state is in some doubt; see the notes after the results.", "values": {"formation_energy_with_its_atom_put_in_its_element_eV": 1.06, "the_same_with_no_atom_moved_eV": 1.63, "element_as": "orthorhombic S₈ (space group Fddd)", "change_of_net_moment_muB": 0.0}, "structure": {"cell": {"a": 5.681, "b": 13.665, "c": 13.547, "beta": 109.08}, "sites": [["Cs", "4e", 0.071, 0.2206, 0.2148], ["Mn", "2a", 0, 0, 0], ["Mn", "2d", 0.5, 0, 0.5], ["C", "4e", 0.0369, 0.5961, 0.0758], ["C", "4e", 0.3236, 0.5494, 0.738], ["C", "4e", 0.4812, 0.6224, 0.4944], ["N", "4e", 0.1535, 0.0611, 0.426], ["N", "4e", 0.2093, 0.5028, 0.6654], ["N", "4e", 0.2783, 0.5911, 0.4738], ["S", "4e", 0.239, 0.1671, 0.9776], ["S", "4e", 0.2956, 0.6482, 0.0783], ["S", "4e", 0.4797, 0.6157, 0.8383]], "relaxed_in": "r²SCAN", "starting_structure": "a measured one from the Crystallography Open Database"}, "ground_state": {"method": "r²SCAN", "program": "dft", "energy_above_hull_meV_per_atom": 175, "magnetic_order": "antiferromagnetic"}, "notes_on_the_results": {"notes": ["Of the sites that DFT relaxed, the cheapest is S3.", "Relaxing moves the nearest atom, C, by 0.10 Å inwards. That counts only the distance from the site, and the whole move is up to 0.54 Å. The distances that shorten by 0.4 Å or more, to under 3.6 Å, are 1 C–Mn from 3.43 to 2.19 Å, 1 Mn–N from 4.29 to 3.32 Å and 1 C–N from 4.55 to 3.52 Å. Further out, 1 Mn and 1 N move by 0.8 Å.", "The crystal's gap in r²SCAN is 2.52 eV, and the vacancy leaves no level deep in it, and no free electrons or holes. Its filled levels lie in the valence band or near it, so any electrons that it frees lie that low, which doesn't rule out a deep donor.", "A learned potential (PET-OMat) gave DFT its first guesses. It also pushed the atoms around this vacancy to look for other minima, and the lowest that it reached in that way led DFT to the same energy as another starting structure. From the undistorted crystal, DFT reached the same energy. Also relaxed: another S3, at the same energy (its largest move is N's 0.79 Å and its shortest new contact is C–Mn at 2.19 Å); S1, 0.18 eV higher (its largest move is N's 0.71 Å and its shortest new contact is C–Mn at 2.26 Å); another S1, 0.18 eV higher (its largest move is N's 0.73 Å and its shortest new contact is C–Mn at 2.26 Å); S2 from its first guess, 0.24 eV higher; S2 from the undistorted crystal, 0.39 eV higher; another S2, 0.39 eV higher.", "The remaining notes are on the crystal's structure and ground state.", "Without a U, the gap in r²SCAN of a compound with moments on an open d shell can be several times too narrow."]}, "run_times": {"this_property": ["The learned potential PET-OMat, relaxations of a supercell with a vacancy (87 atoms, 6 defect positions): 6.3 min on 16 vCPUs (AMD EPYC).", "r²SCAN relaxation in a fixed cell, 18 runs (4 k-points, spin-polarised): from 60 s (87 atoms, 5 steps) to 2.1 min (87 atoms, 13 steps) on 16 vCPUs (AMD EPYC), summing to 28 min.", "r²SCAN single point, 10 runs (spin-polarised): from 23 s (88 atoms, 4 k-points) to 64 s (87 atoms, 8 k-points) on 16 vCPUs (AMD EPYC), summing to 6.5 min.", "Together these used 11 vCPU-hours.", "Its runs, timed or not, include those on the perfect crystal, but not any shared ones behind its element's energy."]}}